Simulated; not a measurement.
{"formula": "NaAsO3NH3", "space_group": "P6_3", "property": "band gap", "method": {"name": "HSE06, without phonons or spin–orbit coupling, but for the values that name the coupling", "program": "dft", "known_error": "In our tests on crystals other than halides to which it gave 4 to 6 eV, HSE06 missed 14 measured band gaps by 0.4 eV on average, nearly always too narrow, and 28 edges of absorption by as much, either way."}, "notes": ["HSE06's band edges were sought on its k-mesh, at points where the ground state's bands lie at or near their edges, and where its own levels pointed to a narrower gap. So a place that symmetry doesn't fix is usually taken from those bands, and is only rough.", "Coordinates of k are in the reciprocal axes of the conventional cell."], "values": {"band_gap_eV": 5.92, "gap_type": "indirect", "valence_top_at": "near k = (0.29, 0, 0)", "conduction_bottom_at": "Γ", "least_direct_gap_eV": 5.98, "least_direct_gap_at": "Γ", "band_gap_with_spin_orbit_eV": 5.92}, "structure": {"cell": {"a": 5.924, "c": 6.103}, "sites": [["Na", "2a", 0, 0, 0], ["As", "2b", "1/3", "2/3", 0.1853], ["O", "6c", 0.1279, 0.3562, 0.2488], ["N", "2b", "1/3", "2/3", 0.8714], ["H", "6c", 0.1634, 0.6605, 0.8155]], "relaxed_in": "r²SCAN", "starting_structure": "a calculated one from the Open Quantum Materials Database"}, "ground_state": {"method": "r²SCAN", "program": "dft", "energy_above_hull_meV_per_atom": 34, "band_gap_eV": 4.7, "magnetic_order": "none"}, "notes_on_the_results": {"notes": ["Spin–orbit coupling doesn't change the gap in r²SCAN on this structure, and so is taken not to change HSE06's."]}, "run_times": {"this_property": ["HSE06 single point with band energies (18 atoms, 48 k-points, bands at 5 k-points): 26 s on 16 vCPUs (Intel Xeon).", "r²SCAN+SOC single point with band energies (18 atoms, 4×4×4 k-mesh, with a search for the band edges over many further k-points): 23 s on 16 vCPUs (Intel Xeon).", "Together these used 13 vCPU-minutes.", "Of these, the runs added for a study of the band edges with spin–orbit coupling (methods run: r²SCAN+SOC) used 6.1 vCPU-minutes.", "A calculation may also rest on runs that weren't added for it."]}}